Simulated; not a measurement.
{"formula": "MgWO4", "space_group": "P2/c", "property": "the optical frequencies, with the atoms that move in each", "method": {"name": "lattice dynamics at Γ, starting from the crystal as relaxed in PBE", "program": "our DFT code", "run_in": "PBE", "as_run": ["Our DFT code calculated the vibrations at Γ by perturbation theory in PBE, for the relaxed crystal."], "in_general": "The harmonic frequencies at the zone centre of the primitive cell are calculated in the ground state's own method and magnetic order, for a metal or an insulator. They leave out the longitudinal shift, anharmonicity and the rest of the zone, so they can't show that a crystal is stable. Against 15 or more crystals' measurements, r²SCAN's and HSE06's highest frequency was typically 2 or 3% off, more if soft. Our DFT code gives the force constants, or VASP the forces on displaced atoms, from which our own scripts take them. The scripts impose the crystal's symmetry and the acoustic sum rule, and find the modes."}, "notes": ["Our DFT code calculated the vibrations at Γ by perturbation theory in PBE, for the relaxed crystal."], "structure": {"cell": {"a": 4.737, "b": 5.757, "c": 4.97, "beta": 90.65}, "sites": [["Mg", "2e", 0, 0.1727, 0.25], ["W", "2f", 0.5, 0.6814, 0.25], ["O", "4g", 0.2432, 0.1248, 0.6006], ["O", "4g", 0.2853, 0.3923, 0.0628]], "relaxed_in": "PBE", "starting_structure": "a measured one from the Crystallography Open Database"}, "values": {"lowest_optical_vibration_at_Γ_in_cm⁻¹": 90, "highest_vibration_at_Γ_without_the_longitudinal_shift_in_cm⁻¹": 883}, "notes_on_the_results": {"notes": ["Optical vibrations at Γ in cm⁻¹, each with the element that has the largest share of its kinetic energy: 90 (89% W), 145 (80% W), 176 (52% W), 181 (71% O), 208 (60% O), 236 (79% O), 244 (87% Mg), 252 (83% Mg), 261 (70% Mg), 267 (61% O), 281 (47% Mg), 285 (83% O), 302 (90% O), 323 (97% O), 328 (68% Mg), 330 (86% O), 338 (98% O), 341 (58% Mg), 368 (72% O), 406 (96% O), 422 (99% O), 440 (95% O), 482 (96% O), 489 (98% O), 524 (99% O), 545 (89% O), 646 (97% O), 655 (95% O), 688 (97% O), 755 (89% O), 780 (91% O), 837 (99% O), 883 (96% O). In a polar crystal these are the transverse frequencies.", "Each element's frequency in cm⁻¹, if one of its atoms moved in every primitive cell, all in step, with the other atoms held, as a root mean square over sites and directions: Mg 279, W 248 and O 505. The root mean square of all the frequencies at Γ, with the three acoustic ones as zero, is 439 cm⁻¹."]}, "run_times": {"this_calculation": ["Our DFT code, PBE DFPT Γ-point phonons with their ground state (12 atoms, 72 k-points): 1.8 min on 16 vCPUs (Intel Xeon)."]}}